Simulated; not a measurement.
{"formula": "ScWCr", "space_group": "Imma", "property": "Bader charges", "method": {"name": "r²SCAN, with Bader's analysis of the density", "program": "our DFT code", "known_error": "In our tests on over 100 crystals, our DFT code's and VASP's mean charges of an element differed by 0.01 e in the median, and by about 0.3 e at most, in perchlorates, where our DFT code's match a calculation with all the electrons."}, "notes": ["A Bader charge is not an oxidation state: in a salt it's usually smaller, and in an alloy it also counts how the atoms share the space.", "Our own script averages the atoms' charges, and gives any maximum of the density on a bond between two like atoms of a non-metal or metalloid to those atoms.", "Electrons between the atoms, as in an electride, count as an atom's unless the density has a maximum there.", "The values leave out spin–orbit coupling.", "The remaining notes are on the crystal's structure and ground state.", "r²SCAN puts the magnetic metals Cr, Fe and Co too low in energy beside many of their compounds, so one that has been made can seem unstable, most of all where that element is among its competing phases.", "r²SCAN can give a metal moments that are too large, or that the real one lacks, and can choose the wrong order.", "r²SCAN's large moments on Cr made several metals' volumes over 5% too large in our tests."], "values": {"mean_charges_e": {"Sc": 1.5, "W": -1.3, "Cr": -0.19}, "mean_basin_volumes_Å3": {"Sc": 11.4, "W": 24.6, "Cr": 16.2}}, "structure": {"cell": {"a": 5.3, "b": 5.217, "c": 7.541}, "sites": [["Sc", "4e", 0, 0.25, 0.627], ["W", "4a", 0, 0, 0], ["Cr", "4c", 0.25, 0.25, 0.25]], "relaxed_in": "r²SCAN", "starting_structure": "a calculated one from the Alexandria database"}, "ground_state": {"method": "r²SCAN", "program": "our DFT code", "energy_above_hull_meV_per_atom": 185, "magnetic_order": "antiferromagnetic"}, "run_times": {"this_property": ["Our DFT code, r²SCAN single point with Bader charges (12 atoms, 512 k-points, spin-polarised): 39 s on 16 vCPUs (Intel Xeon)."]}}